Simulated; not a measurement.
{"formula": "La3AlCrS7", "space_group": "P2_1", "property": "surface energy and band edges", "of": {"face": "(1 0 -1)", "termination": "0.5 S (out of LaS), with half a plane of Cr at 1.31 Å, S at 2.05 Å, S at 2.22 Å, LaS0.5 (out of LaS) at 2.55 Å and LaS at 3.40 Å beneath it as cut"}, "method": {"name": "r²SCAN on a slab, with HSE06 for the band edges that are marked so", "program": "dft", "known_error": "Magnets with a gap are untested, and on ten faces of other crystals ionisation energies were on average 0.8 eV too low in r²SCAN and 0.4 eV off in HSE06, and up to 1.7 and 1.1 too low."}, "notes": ["The slab was started in the crystal's magnetic order, and no other was tried at the face.", "The band edges are the crystal's own, and leave out the face's states in the gap.", "The moments are sizes, for each element's outermost atoms, however deep those lie. Each is within a sphere whose radius is about 0.4 of its atom's shortest bond, so a change in that bond at the face changes the value by that alone.", "The cut isn't flat, but goes round some atoms.", "The cut breaks 12.9 La–S (2.92 to 3.30 Å) and 6.4 Cr–S (2.48 to 2.69 Å) bonds per nm², for the two new faces together.", "The slab's atoms weren't shaken in DFT, so any distortion that orders the orbitals at the face may have been missed. In our tests with a U on six faces whose ions have a choice of orbitals, shaking lowered two surface energies, by 12 and 23%.", "The slab is bare and stoichiometric. A learned potential (PET-OMat) chose its cut and starting positions, from which r²SCAN relaxed it, with its middle held. A reconstruction may have been missed.", "The remaining notes are on the crystal's structure and ground state.", "r²SCAN can choose the wrong magnetic order, or give one to a crystal that really has none."], "caution": "The crystal's structure or ground state is in some doubt; see the notes after the results.", "values": {"surface_energy_J_per_m2": 0.76, "ionisation_energy_eV": 4.54, "electron_affinity_eV": 3.83, "ionisation_energy_hse06_eV": 5.38, "electron_affinity_hse06_eV": 3.32, "gap_at_face_eV": 0.56, "empty_surface_states_below_conduction_bottom_eV": 0.14, "tensile_surface_stress_averaged_over_directions_N_per_m": 0.2, "outer_atoms_move_out_from_slab_middle_A": {"S": -0.28}, "moment_within_spheres_of_topmost_atoms_μB": {"Cr": 3.09}, "their_moment_within_spheres_in_the_crystal_μB": {"Cr": 3.27}}, "structure": {"cell": {"a": 10.283, "b": 6.082, "c": 17.649, "beta": 90.1}, "sites": [["La", "2a", 0.0046, 0, 0.131], ["La", "2a", 0.0548, 0.4975, 0.3178], ["La", "2a", 0.2017, 0.4884, 0.5634], ["La", "2a", 0.3012, 0.9906, 0.9368], ["La", "2a", 0.4429, 0.9922, 0.1811], ["La", "2a", 0.4902, 0.4922, 0.3674], ["Al", "2a", 0.2483, 0.9126, 0.4178], ["Al", "2a", 0.2502, 0.4144, 0.0836], ["Cr", "2a", 0.2493, 0.2779, 0.7512], ["Cr", "2a", 0.2503, 0.7775, 0.7497], ["S", "2a", 0.0598, 0.4958, 0.7077], ["S", "2a", 0.0611, 0.7654, 0.4606], ["S", "2a", 0.0922, 0.9951, 0.8248], ["S", "2a", 0.0972, 0.2673, 0.0074], ["S", "2a", 0.218, 0.2694, 0.1996], ["S", "2a", 0.2233, 0.0322, 0.6392], ["S", "2a", 0.2473, 0.2773, 0.4169], ["S", "2a", 0.2471, 0.7785, 0.0834], ["S", "2a", 0.2801, 0.5316, 0.8617], ["S", "2a", 0.2818, 0.7684, 0.3022], ["S", "2a", 0.4057, 0.7684, 0.4911], ["S", "2a", 0.4098, 0.5579, 0.6786], ["S", "2a", 0.4379, 0.0584, 0.7941], ["S", "2a", 0.4391, 0.2697, 0.0425]], "relaxed_in": "r²SCAN", "starting_structure": "a calculated one from the Materials Project", "slab": {"atoms": 144, "thickness_A": 26.7, "surface_cell": {"a": 6.08, "b": 20.41, "gamma": 90.0}}}, "ground_state": {"method": "r²SCAN", "program": "dft", "energy_above_hull_meV_per_atom": 0, "magnetic_order": "ferrimagnetic", "kind_of_order_is_decided_in_this_method": false}, "notes_on_the_results": {"notes": ["Another cut of this face gives 0.75 J/m².", "The remaining notes are on the crystal's structure and ground state.", "The crystal's relaxation began in space group P6_3 with 24 atoms in the primitive cell, and didn't keep that symmetry.", "The magnetic order is undecided, since the states that were compared may fill their orbitals differently. Its opposed Cr moments are equal, as in an antiferromagnet, and it counts as ferrimagnetic only because no symmetry relates their sites.", "Against the structure on which the magnetic orders were first compared, the lowest one's relaxation shifts atoms by up to 0.22 Å.", "Without a U, the gap in r²SCAN of a compound with moments on an open d shell can be several times too narrow."]}, "run_times": {"this_property": ["The learned potential PET-OMat, first guess at the structure, which DFT may not use (48 atoms): 14 s on 4 vCPUs (Intel Xeon).", "The learned potential PET-OMat, screening and relaxations of candidate slabs, 5 runs: from 2.4 min (at most 96 atoms, 1 face) to 9.5 min (at most 200 atoms, 5 faces) on 16 vCPUs (AMD EPYC), summing to 24 min.", "r²SCAN relaxation in a fixed cell, 8 runs (spin-polarised, cell with vacuum): from 3.3 min (96 atoms, 12 k-points, 5 steps) to 13 min (96 atoms, 8 k-points, 8 steps) on 16 vCPUs, summing to 49 min.", "r²SCAN relaxation in a fixed cell, 4 runs (144 atoms, 8 k-points, spin-polarised, cell with vacuum): from 4.1 min (6 steps) to 11 min (7 steps) on 32 vCPUs, summing to 24 min.", "r²SCAN single point, 20 runs (spin-polarised): from 18 s (48 atoms, 6 k-points, cell with vacuum) to 9.3 min (144 atoms, 10 k-points, cell with vacuum) on 16 vCPUs, summing to 49 min.", "r²SCAN single point (144 atoms, 10 k-points, spin-polarised, cell with vacuum): 2.5 min on 32 vCPUs (AMD EPYC).", "r²SCAN single point with band energies, 7 runs (spin-polarised): from 42 s (48 atoms, 6 k-points, bands at 1 k-point) to 20 min (144 atoms, 10 k-points, bands at 14 k-points, cell with vacuum) on 16 vCPUs (Intel Xeon), summing to 72 min.", "r²SCAN single point with band energies (144 atoms, 10 k-points, bands at 10 k-points, spin-polarised, cell with vacuum): 8.6 min on 32 vCPUs (AMD EPYC).", "HSE06 single point with band energies (48 atoms, 6 k-points, bands at 5 k-points, spin-polarised): 4.1 min on 32 vCPUs (Intel Xeon).", "HSE06 single point, 6 runs (spin-polarised, cell with vacuum): from 7.9 min (48 atoms, 6 k-points) to 26 min (96 atoms, 3 k-points) on 16 vCPUs, summing to 75 min.", "Together these used 92 vCPU-hours.", "These runs were for 6 cuts of its faces together."]}}